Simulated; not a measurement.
{"formula": "InAsF6", "space_group": "R-3", "property": "elastic stiffness", "method": {"name": "r²SCAN, from the stresses under strains of about 1% with the atoms relaxed, at 0 K", "program": "dft", "known_error": "In our tests of r²SCAN on semiconductors and insulators without moments, the bulk modulus was typically 6% from the measured one (167 crystals), and the shear modulus 4%, mostly too high (57)."}, "notes": ["The constants are the independent ones, in Voigt's notation, with x along a and y in the plane of a and b.", "The first three moduli are a polycrystal's, as Hill's means of Reuss's and Voigt's bounds, and they give the sound speeds and the Debye temperature. The hydrostatic bulk modulus is a single crystal's, in the limit of zero pressure. The minimum conductivity is Cahill's estimate of what vibrations alone would carry in the same solid fully disordered, at high temperature, and isn't the crystal's.", "An elastically stable crystal can still have unstable vibrations.", "The remaining notes are on the crystal's structure and ground state.", "The gap of a halide in r²SCAN is typically 25 to 35% too narrow, by our tests."], "caution": "Some of these results are doubtful; see the notes after them.", "structure": {"cell": {"a": 7.447, "c": 7.561}, "sites": [["In", "3a", 0, 0, 0], ["As", "3b", 0, 0, 0.5], ["F", "18f", 0.0593, 0.2128, 0.6344]], "relaxed_in": "r²SCAN", "starting_structure": "a calculated one from the Materials Project"}, "values": {"bulk_modulus_GPa": 19.6, "shear_modulus_GPa": 6.9, "young_modulus_GPa": 18.6, "poisson_ratio": 0.34, "elastically_stable": true, "elastic_constants_GPa": {"C11": 33.6, "C12": 12.8, "C13": 12.0, "C33": 35.2, "C44": 3.9, "C14": 1.8, "C15": -0.5}, "density_g_per_cm3": 4.17, "hydrostatic_bulk_modulus_GPa": 19.6, "bulk_modulus_bounds_GPa": [19.6, 19.6], "shear_modulus_bounds_GPa": [5.8, 8.0], "universal_anisotropy_index": 1.9, "bulk_over_shear_modulus": 2.82, "young_moduli_along_x_y_z_GPa": [25.4, 25.4, 29.0], "linear_compressibilities_along_x_y_z_per_TPa": [17.2, 17.2, 16.7], "longitudinal_sound_speed_km_per_s": 2.63, "transverse_sound_speed_km_per_s": 1.29, "mean_sound_speed_km_per_s": 1.45, "debye_temperature_K": 174, "minimum_lattice_thermal_conductivity_W_per_m_K": 0.47}, "ground_state": {"method": "r²SCAN", "program": "dft", "energy_above_hull_meV_per_atom": 279, "magnetic_order": "none"}, "notes_on_the_results": {"notes": ["The crystal is so anisotropic that its polycrystal's shear modulus, and what follows from that, is only a rough guide."]}, "run_times": {"this_property": ["r²SCAN relaxation in a fixed cell for the elastic constants, 4 runs (8 atoms, 160 k-points): from 10 s (3 steps) to 14 s (5 steps) on 16 vCPUs (AMD EPYC), summing to 45 s.", "r²SCAN relaxation in a fixed cell for the elastic constants (8 atoms, 160 k-points, 1 step): 7 s on 4 vCPUs (AMD EPYC).", "Together these used 12 vCPU-minutes."]}}